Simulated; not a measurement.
{"formula": "Nb2Ru3Ge2", "space_group": "R3m", "property": "electronic permittivity and Born charges", "method": {"name": "HSE06 perturbation theory, with the ions held, on the structure from r²SCAN", "program": "dft", "known_error": "In our tests of HSE06 on 19 crystals without moments, the electronic permittivity was typically 2% from the measured one, and at worst 35% too low."}, "notes": ["The indices and the reflectance, at normal incidence, hold well below the gap and above the vibrations, and the polarisability is by Clausius and Mossotti's relation. A single permittivity is a mean over directions, and the single index and the reflectance follow from the mean electronic permittivity. The principal indices are listed lowest first, and the birefringence is their spread.", "Tensors have x along a and y in the plane of a and b, and a Born tensor is that of the atom at its site's listed position, with a row for each direction of the field. An element's sites are numbered in the structure's order.", "The structure's stability wasn't tested in HSE06.", "The remaining notes are on the crystal's structure and ground state.", "In an intermetallic compound, boride, carbide or silicide of a transition metal, the gap in r²SCAN can be too wide as well as too narrow."], "caution": "Some of these results are doubtful; see the notes after them.", "values": {"electronic_permittivity": 23.3, "refractive_index": 4.82, "principal_refractive_indices": [4.753, 4.858, 4.858], "birefringence": 0.105, "reflectance_below_the_gap": 0.431, "electronic_polarisability_Å3_per_formula_unit": 23.3, "electronic_permittivity_tensor": [[23.6, 0, 0], [0, 23.6, 0], [0, 0, 22.6]], "born_charges_e": [{"site": "Nb1", "mean": 5.99, "tensor": [[5.16, 0, 0], [0, 5.16, 0], [0, 0, 7.66]]}, {"site": "Nb2", "mean": 7.05, "tensor": [[8.11, 0, 0], [0, 8.11, 0], [0, 0, 4.94]]}, {"site": "Ru1", "mean": -7.48, "tensor": [[-7.53, 0, 0], [0, -7.53, 0], [0, 0, -7.38]]}, {"site": "Ru2", "mean": -8.02, "tensor": [[-8.01, 0, 0], [0, -8.01, 0], [0, 0, -8.02]]}, {"site": "Ru3", "mean": -4.34, "tensor": [[-4.62, 0, 0], [0, -4.62, 0], [0, 0, -3.77]]}, {"site": "Ge1", "mean": 3.78, "tensor": [[4.25, 0, 0], [0, 4.25, 0], [0, 0, 2.84]]}, {"site": "Ge2", "mean": 3.01, "tensor": [[2.65, 0, 0], [0, 2.65, 0], [0, 0, 3.73]]}]}, "structure": {"cell": {"a": 4.29, "c": 20.887}, "sites": [["Nb", "3a", 0, 0, 0], ["Nb", "3a", 0, 0, 0.4899], ["Ru", "3a", 0, 0, 0.1223], ["Ru", "3a", 0, 0, 0.6185], ["Ru", "3a", 0, 0, 0.8713], ["Ge", "3a", 0, 0, 0.2527], ["Ge", "3a", 0, 0, 0.7411]], "relaxed_in": "r²SCAN", "starting_structure": "a calculated one from the Open Quantum Materials Database"}, "ground_state": {"method": "r²SCAN", "program": "dft", "energy_above_hull_meV_per_atom": 0, "magnetic_order": "none"}, "notes_on_the_results": {"notes": ["Where the gap without exact exchange is narrow or closed, as it is here, HSE06's electronic permittivity can be far off."]}, "run_times": {"this_property": ["HSE06 single point (7 atoms, 108 k-points): 14 s on 16 vCPUs (AMD EPYC).", "HSE06 DFPT permittivity and Born charges with their ground state (7 atoms, 108 k-points, further k-points of its own for the field's response): 56 s on 16 vCPUs (AMD EPYC).", "Together these used 19 vCPU-minutes."]}}